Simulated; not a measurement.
{"formula": "Nd3CuSnS7", "space_group": "P6_3", "property": "piezoelectric response", "method": {"name": "r²SCAN, from the Berry phases and stresses of strained cells, the Born charges and the vibrations at Γ, at 0 K", "program": "our DFT code", "known_error": "In our tests of r²SCAN on three crystals like wurtzite, d₃₃ was 2 to 20% from the measured one, and a soft crystal's coefficients, or those whose electrons' and atoms' parts largely cancel, can be much further off; none of those tests used our PAW files with 4f in the core."}, "notes": ["The coefficients are the independent ones of one domain, in Voigt's notation, with x along a and y in the plane of a and b. e is for a held strain, and d for a free crystal. Both change sign in the inverted crystal.", "The values leave out spin–orbit coupling.", "The remaining notes are on the crystal's structure and ground state.", "Nd is calculated as trivalent, with its 4f electrons held in the core, so their moment and levels are left out. Its PAW file is pslibrary's, regenerated with an added f projector that was set by agreement with VASP.", "r²SCAN puts Cu's and Ag's filled d levels too high, so such a compound's gap is typically 0.6 to 1.1 eV too narrow, and can close.", "The ground state's values with spin–orbit coupling are our DFT code's without it, plus the changes that VASP finds in r²SCAN, since our DFT code can't add it with our PAW files that hold 4f electrons in the core."], "structure": {"cell": {"a": 10.079, "c": 6.232}, "sites": [["Nd", "6c", 0.144, 0.3589, 0], ["Cu", "2a", 0, 0, 0.0827], ["Sn", "2b", "1/3", "2/3", 0.4294], ["S", "2b", "1/3", "2/3", 0.8096], ["S", "6c", 0.0875, 0.568, 0.26], ["S", "6c", 0.1054, 0.2545, 0.5607]], "relaxed_in": "r²SCAN", "starting_structure": "a calculated one from the Materials Project"}, "values": {"largest_longitudinal_e_C_per_m2": 1.36, "largest_longitudinal_d_pC_per_N": 84.8, "largest_shear_d_pC_per_N": 89.6, "size_of_hydrostatic_d_pC_per_N": 24.0, "largest_longitudinal_g_mV_m_per_N": 318, "largest_thickness_coupling_k2_percent": 20.7, "largest_shear_thickness_coupling_k2_percent": 25.8, "largest_clamped_film_e31f_C_per_m2": 1.72, "largest_harvesting_figure_GPa": 15.8, "e_C_per_m2": {"e14": 0.04, "e15": 0.15, "e31": 0.23, "e33": -1.36}, "d_pC_per_N": {"d14": 1.2, "d15": 4.5, "d31": 30.4, "d33": -84.8}, "elastic_constants_GPa": {"C11": 112, "C12": 36.4, "C13": 50.5, "C33": 52.3, "C44": 33.5}}, "ground_state": {"method": "r²SCAN", "program": "our DFT code", "energy_above_hull_meV_per_atom": 0, "magnetic_order_without_4f_moments": "none"}, "notes_on_the_results": {"notes": ["The longitudinal e is largest in size along c, at −1.36 C/m². Of that, −0.03 comes from the electrons with the atoms held, and −1.33 from the atoms' shifts, to which the vibration at 177 cm⁻¹ (71% S and 20% Nd, by kinetic energy) gives −0.68.", "A plate's most nearly longitudinal thickness vibration has a coupling k² of up to 20.7%, with the plate's normal along c. Along it, the static permittivity with the cell held is 15.4, and the stiffness against stretching is 52 GPa. A shear thickness vibration's k² is up to 25.8%, with the normal along any direction 32° from c. Its motion is along (x, y, z) = (−0.70, 0.01, 0.72) if the normal lies between x and z, with an e of 0.79 C/m² in size and a stiffness at zero field of 13.5 GPa. The static permittivity along that normal is 15.3.", "In a film that its substrate holds in the plane, the transverse coefficient e₃₁,f, which is the charge on its faces for a stretch in the plane, is up to 1.72 C/m² in size, with the film's normal along any direction 24° from c. With that normal, e₃₁,f is +1.72 C/m² for a stretch along (x, y, z) = (−0.01, 1.00, 0.00) if the normal lies between x and z, against +0.87 for one across that. Of the +1.72, −0.01 comes from the electrons with the atoms held, and +1.73 from the atoms' shifts. The harvesting figure e₃₁,f²/ε is up to 15.8 GPa, with the normal along any direction 23° from c, where the film's relative permittivity is 21.1.", "In size, the largest longitudinal d is 84.8 pC/N, along c. The largest voltage coefficient g of a plate with electrodes on its faces, which is d over the free crystal's permittivity, both along its normal, is 318 mV m/N, along c. The largest shear coefficient of any cut is 89.6 pC/N in size, with the field along any direction 35° from c, and the shear in a plane that contains the field. The hydrostatic coefficient, which is the polarisation that an equal pressure on all sides gives, is 24.0 pC/N in size. For a field along the polar axis, in whichever sense gives the larger result, the least of the three principal strain coefficients is −30.4 pC/N."]}, "run_times": {"this_property": ["Our DFT code, r²SCAN DFPT Γ-point phonons, permittivity and Born charges with their ground state (24 atoms, 45 k-points, 96-point k-mesh for the field's response in a reduced basis): 21 min on 16 vCPUs (AMD EPYC).", "Our DFT code, r²SCAN single point with Berry-phase polarisation, 3 runs (24 atoms, 36 k-points): 53 to 54 s each on 4 vCPUs (Intel Xeon), summing to 2.7 min.", "Our DFT code, r²SCAN single point with Berry-phase polarisation, 2 runs (24 atoms, 36 k-points): 18 to 20 s each on 16 vCPUs (AMD EPYC).", "Together these used 6.0 vCPU-hours."]}}